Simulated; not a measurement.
{"formula": "AlSiP3", "space_group": "Pnma", "property": "orbital make-up of the electronic states", "method": {"name": "r²SCAN, with Löwdin's projections of the states", "program": "our DFT code", "known_error": "In our tests on 61 crystals, our DFT code and VASP agreed within 0.05 eV on a centre and 1 point on a share nine times in ten, but another choice of orbitals often changes a share by 10 to 60% of itself, and typically moves a centre by 0.1 eV, or by 0.3 for an early metal's d and 0.7 for a metal's p."}, "notes": ["Our DFT code projects the states on free atoms' orbitals, made orthogonal by Löwdin's method, and our own script averages over energy, so counts and shares are approximate.", "A shell's centre is the mean energy of the middle 80% of its filled states, over all its element's atoms, and its marks are the means around their 10% and 90% points. Its count includes its share of the bonds, so a formally empty shell has one too.", "Energies are from the valence-band top, and states are counted down to −17 eV. A shell may have gaps between its marks, so its centre is a mean and needn't be a level. Weight in a distant band can pull a mark far out, and the centre too.", "The shares of the highest filled and the lowest empty state are means over any states that are degenerate with them. Those within 0.3 eV can differ, since a flatter band nearby can outweigh that state."], "caution": "Some of these results are doubtful; see the notes after them.", "values": {"filled_shells": {"Al 3p": {"electrons_per_atom": 1.9, "centre_eV": null, "lower_mark_eV": null, "upper_mark_eV": -1.9}, "Si 3p": {"electrons_per_atom": 2.4, "centre_eV": null, "lower_mark_eV": null, "upper_mark_eV": -2.2}, "P 3p": {"electrons_per_atom": 3.7, "centre_eV": -3.87, "lower_mark_eV": -8.2, "upper_mark_eV": -1.3}}, "shares_within_0.3_eV_of_the_valence_band_top_percent": {"P 3p": 90, "Al 3p": 2, "Si 3p": 1, "the rest": 7}, "shares_within_0.3_eV_of_the_conduction_band_bottom_percent": {"P 3p": 45, "Si 3p": 8, "Al 3p": 1, "the rest": 46}, "shares_of_the_highest_filled_state_percent": {"P 3p": 94, "Al 3p": 1, "the rest": 6}, "shares_of_the_lowest_empty_state_percent": {"P 3p": 45, "Si 3p": 8, "the rest": 47}}, "structure": {"cell": {"a": 5.887, "b": 9.886, "c": 6.113}, "sites": [["Al", "4a", 0, 0, 0], ["Si", "4c", 0.0001, 0.25, 0.4378], ["P", "4c", 0.1136, 0.25, 0.0878], ["P", "8d", 0.1101, 0.0588, 0.6069]], "relaxed_in": "r²SCAN", "starting_structure": "a measured one from the Crystallography Open Database"}, "ground_state": {"method": "r²SCAN", "program": "our DFT code", "energy_above_hull_meV_per_atom": 12, "magnetic_order": "none"}, "notes_on_the_results": {"notes": ["Part of Al 3p lies far down, among the s bands, which pull its lower mark down to −13.0 eV, and can pull its centre too, which comes out at −5.63 eV, so neither is given as a value.", "Part of Si 3p lies far down, among the s bands, which pull its lower mark down to −12.1 eV, and can pull its centre too, which comes out at −5.83 eV, so neither is given as a value.", "The rest of the states lies in shells that aren't named, such as most elements' outer s, or in no orbital, as between the atoms. At the conduction-band bottom it is so large that the named shells are a poor description.", "The remaining notes are on the crystal's structure and ground state.", "At its size, the gap in r²SCAN is typically 20 to 40% too narrow, by our tests, and can be under half the real one."]}, "run_times": {"this_property": ["Our DFT code, r²SCAN single point with density of states (20 atoms, 75 k-points, 540-point k-mesh for the density of states): 18 s on 16 vCPUs (AMD EPYC)."]}}